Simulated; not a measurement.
{"formula": "C10H10Cl2N2O4", "space_group": "P2_1/c", "property": "band gap", "method": {"name": "HSE06, without phonons or spin–orbit coupling, but for the values that name the coupling", "program": "dft", "known_error": "In our tests on crystals of molecules or rare-gas atoms, HSE06's gap was 2 to 4.6 eV narrower than our G₀W₀'s and 3.8 narrower than one measured band gap, though 0.3 above one edge of absorption."}, "notes": ["HSE06's band edges were sought on its k-mesh, at points where the ground state's bands lie at or near their edges, and where its own levels pointed to a narrower gap. So a place that symmetry doesn't fix is usually taken from those bands, and is only rough.", "Coordinates of k are in the reciprocal axes of the conventional cell."], "structure": {"cell": {"a": 8.805, "b": 5.084, "c": 12.632, "beta": 112.86}, "sites": [["C", "4e", 0.0237, 0.197, 0.434], ["C", "4e", 0.1185, 0.5465, 0.109], ["C", "4e", 0.144, 0.1564, 0.5438], ["C", "4e", 0.3727, 0.5995, 0.8951], ["C", "4e", 0.4694, 0.1439, 0.3953], ["H", "4e", 0.2104, 0.5828, 0.194], ["H", "4e", 0.242, 0.5466, 0.8584], ["H", "4e", 0.3362, 0.203, 0.1681], ["H", "4e", 0.3478, 0.6177, 0.5117], ["H", "4e", 0.3946, 0.7381, 0.8361], ["O", "4e", 0.2784, 0.187, 0.0829], ["O", "4e", 0.4403, 0.2333, 0.8043], ["N", "4e", 0.4141, 0.722, 0.0063], ["Cl", "4e", 0.0536, 0.0562, 0.8494]], "relaxed_in": "r²SCAN+rVV10", "starting_structure": "a measured one from the Crystallography Open Database"}, "values": {"band_gap_eV": 4.18, "gap_type": "indirect", "valence_top_at": "Γ", "conduction_bottom_at": "zone-boundary point k = (0, 0.5, 0.5)", "least_direct_gap_eV": 4.34, "least_direct_gap_at": "near k = (0, 0.41, 0.03)", "band_gap_with_spin_orbit_eV": 4.18}, "ground_state": {"method": "r²SCAN+rVV10", "program": "dft", "energy_above_hull_meV_per_atom": 241, "band_gap_eV": 3.37, "magnetic_order": "none"}, "notes_on_the_results": {"notes": ["Spin–orbit coupling doesn't change the gap in r²SCAN on this structure, and so is taken not to change HSE06's."]}, "run_times": {"this_property": ["HSE06 single point with band energies (56 atoms, 12 k-points, bands at 7 k-points): 45 s on 16 vCPUs (Intel Xeon).", "r²SCAN single point, 2 runs (56 atoms): 8 s (18 k-points) and 25 s (80 k-points) on 16 vCPUs (Intel Xeon).", "r²SCAN single point with band energies, 3 runs (56 atoms, 18 k-points): from 8 s (bands at 30 k-points) to 25 s (bands at 55 k-points) on 16 vCPUs, summing to 57 s.", "r²SCAN+SOC single point with band energies (56 atoms, 18 k-points, with a search for the band edges over many further k-points): 33 s on 16 vCPUs (Intel Xeon).", "Together these used 45 vCPU-minutes.", "Of these, the runs added for a study of the band edges with spin–orbit coupling (methods run: r²SCAN, r²SCAN+SOC) used 33 vCPU-minutes.", "A calculation may also rest on runs that weren't added for it."]}}